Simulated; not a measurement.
{"series": "BH2Br* → BHBr* + H*, on the clean faces of conductors", "what_changes": "the face", "about": "These values are gathered from the members' own records, and the series may have further members that aren't given here. A pair of members is compared in the methods that have both. The methods disagree on it if two put it in opposite orders, each by more than any stated margin, and it's otherwise too close to tell if one is within that margin. Signs are counted likewise. A percentage is null where the mean size is within the margin. Agreement between methods doesn't show that they're right.", "quantities": [{"quantity": "the reaction's energy, in eV", "methods_and_checks": ["Plane-wave PAW DFT. rev-vdW-DF2 made the structures and vibrations, from starts that learned potentials proposed, and r²SCAN+rVV10, optB88-vdW and RPBE are single points on those structures. optB88-vdW is close kin to rev-vdW-DF2, so their agreement shows little, and RPBE has no dispersion, so it binds large fragments too weakly. A star marks what is adsorbed. Each fragment is alone in its cell on a clean face, where a film that grows is crowded and rough. Energies are electronic, with no zero-point energy unless they say so. Against 9 binding energies of H, O and small molecules on Ru, Rh and Ir, derived from measurements, the mean absolute error was 0.33 eV (29% of the mean size) in rev-vdW-DF2, 0.49 (43%) in r²SCAN+rVV10, 0.33 (29%) in optB88-vdW and 0.29 (25%) in RPBE. In rev-vdW-DF2, all of them were too strong. RPBE's error is mostly that of NH₃ and two alkanes, which it binds too weakly or not at all. In rev-vdW-DF2, 7 differences between them of over 0.2 eV (0.61 on average) were 25% off, and 100% had the right sign. So rev-vdW-DF2 missed our pass mark (0.2 eV and 25%, with differences under 50% off and 85% right in sign). Trends between faces are barely tested. No measured case had a halogen, a precursor or a large ligand, or was on Mo or a compound."], "members": [{"member": "Mo(110)", "rev-vdW-DF2": -0.01, "r²SCAN+rVV10": -0.07, "optB88-vdW": 0.02, "RPBE": -0.04}, {"member": "Mo(321)", "rev-vdW-DF2": 0.06, "r²SCAN+rVV10": 0.03, "optB88-vdW": 0.06, "RPBE": 0.0}, {"member": "W(110)", "rev-vdW-DF2": -0.04, "r²SCAN+rVV10": -0.16, "optB88-vdW": -0.01, "RPBE": -0.12}], "agreement": {"margin": 0.05, "all methods but RPBE": {"on_each_member's_sign": {"agree": 0, "disagree": 0, "too_close_to_tell": 3}, "on_each_pair's_order": {"agree": 1, "disagree": 0, "too_close_to_tell": 2}}, "all methods": {"on_each_member's_sign": {"agree": 0, "disagree": 0, "too_close_to_tell": 3}, "on_each_pair's_order": {"agree": 1, "disagree": 0, "too_close_to_tell": 2}}, "r²SCAN+rVV10 against rev-vdW-DF2": {"on_each_member's_sign": {"agree": 0, "disagree": 0, "too_close_to_tell": 3}, "on_each_pair's_order": {"agree": 2, "disagree": 0, "too_close_to_tell": 1}, "mean_difference": -0.07, "mean_absolute_difference_as_percent_of_the_mean_size": null, "mean_absolute_difference_in_changes_between_members_as_percent_of_their_mean_size": 90.0}, "optB88-vdW against rev-vdW-DF2": {"on_each_member's_sign": {"agree": 1, "disagree": 0, "too_close_to_tell": 2}, "on_each_pair's_order": {"agree": 1, "disagree": 0, "too_close_to_tell": 2}, "mean_difference": 0.02, "mean_absolute_difference_as_percent_of_the_mean_size": null, "mean_absolute_difference_in_changes_between_members_as_percent_of_their_mean_size": 30.0}, "RPBE against rev-vdW-DF2": {"on_each_member's_sign": {"agree": 0, "disagree": 0, "too_close_to_tell": 3}, "on_each_pair's_order": {"agree": 1, "disagree": 0, "too_close_to_tell": 2}, "mean_difference": -0.0567, "mean_absolute_difference_as_percent_of_the_mean_size": null, "mean_absolute_difference_in_changes_between_members_as_percent_of_their_mean_size": 50.0}}}, {"quantity": "the barrier, as the rise from the reactants to the highest of them, the top and the products, in eV", "methods_and_checks": ["Plane-wave PAW DFT. rev-vdW-DF2 made the structures and vibrations, from starts that learned potentials proposed, and r²SCAN+rVV10, optB88-vdW and RPBE are single points on those structures. optB88-vdW is close kin to rev-vdW-DF2, so their agreement shows little, and RPBE has no dispersion, so it binds large fragments too weakly. A star marks what is adsorbed. Each fragment is alone in its cell on a clean face, where a film that grows is crowded and rough. Energies are electronic, with no zero-point energy unless they say so. Against 15 barriers of small molecules on Ru, Rh, Ir and NiAl, derived from measurements (three are those of functionals that match molecular beams, one of them RPBE), the mean absolute error was 0.41 eV (46% of the mean size) in rev-vdW-DF2, 0.50 (55%) in r²SCAN+rVV10, 0.35 (39%) in optB88-vdW and 0.16 (18%) in RPBE. On average rev-vdW-DF2 put the 7 from the gas 0.56 eV (77%) too low, the 5 splittings on the surface 0.29 eV (31%) too low and the 3 recombinations 0.28 eV (22%) too high. In rev-vdW-DF2, 29 differences between them of over 0.2 eV (0.87 on average) were 58% off, and 86% had the right sign. So rev-vdW-DF2 missed our pass mark (0.2 eV and 25%, with differences under 50% off and 85% right in sign). RPBE met it. Trends between faces are barely tested. No measured case had a halogen, a precursor or a large ligand, or was on Mo or a silicide."], "members": [{"member": "Mo(110)", "rev-vdW-DF2": 0.54, "r²SCAN+rVV10": 0.53, "optB88-vdW": 0.58, "RPBE": 0.51}, {"member": "Mo(321)", "rev-vdW-DF2": 0.61, "r²SCAN+rVV10": 0.59, "optB88-vdW": 0.63, "RPBE": 0.48}, {"member": "W(110)", "rev-vdW-DF2": 0.48, "r²SCAN+rVV10": 0.46, "optB88-vdW": 0.49, "RPBE": 0.45}], "agreement": {"margin": 0.05, "all methods but RPBE": {"on_each_member's_sign": {"agree": 3, "disagree": 0}, "on_each_pair's_order": {"agree": 2, "disagree": 0, "too_close_to_tell": 1}}, "all methods": {"on_each_member's_sign": {"agree": 3, "disagree": 0}, "on_each_pair's_order": {"agree": 1, "disagree": 0, "too_close_to_tell": 2}}, "r²SCAN+rVV10 against rev-vdW-DF2": {"on_each_member's_sign": {"agree": 3, "disagree": 0}, "on_each_pair's_order": {"agree": 3, "disagree": 0}, "mean_difference": -0.0167, "mean_absolute_difference_as_percent_of_the_mean_size": 3.1, "mean_absolute_difference_in_changes_between_members_as_percent_of_their_mean_size": 7.7}, "optB88-vdW against rev-vdW-DF2": {"on_each_member's_sign": {"agree": 3, "disagree": 0}, "on_each_pair's_order": {"agree": 2, "disagree": 0, "too_close_to_tell": 1}, "mean_difference": 0.0233, "mean_absolute_difference_as_percent_of_the_mean_size": 4.3, "mean_absolute_difference_in_changes_between_members_as_percent_of_their_mean_size": 23.1}, "RPBE against rev-vdW-DF2": {"on_each_member's_sign": {"agree": 3, "disagree": 0}, "on_each_pair's_order": {"agree": 1, "disagree": 0, "too_close_to_tell": 2}, "mean_difference": -0.0633, "mean_absolute_difference_as_percent_of_the_mean_size": 11.7, "mean_absolute_difference_in_changes_between_members_as_percent_of_their_mean_size": 76.9}}}]}